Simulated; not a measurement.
{"formula": "BaAg2SiSe2S2", "space_group": "C2", "property": "band gap under pressure", "method": {"name": "r²SCAN+rVV10, from cells of slightly less and more volume with the shape and atoms relaxed, at 0 K", "program": "dft", "known_error": "In our tests of r²SCAN on nine mostly stiff crystals without moments, the gap's dE/d ln V was on average 1.0 eV from the measured one and its dE/dP 7 meV per GPa, though a soft crystal's error per GPa can be many times that."}, "notes": ["The remaining notes are on the crystal's structure and ground state.", "r²SCAN+rVV10 puts Cu's and Ag's filled d levels too high, so such a compound's gap is typically 0.6 to 1.1 eV too narrow, and can close."], "values": {"gap_slope_with_pressure_meV_per_GPa": -28.2, "gap_slope_with_log_volume_eV": 1.21, "least_direct_gap_slope_with_log_volume_eV": 1.39, "hydrostatic_bulk_modulus_GPa": 42.8}, "structure": {"cell": {"a": 10.534, "b": 6.846, "c": 7.009, "beta": 130.06}, "sites": [["Ag", "4c", 0.197, 0, 0.6848], ["Ba", "2a", 0, 0.0231, 0], ["Si", "2b", 0, 0.4932, 0.5], ["Se", "4c", 0.1475, 0.6894, 0.8432], ["S", "4c", 0.1583, 0.3188, 0.48]], "relaxed_in": "r²SCAN+rVV10", "starting_structure": "a calculated one from the Open Quantum Materials Database"}, "ground_state": {"method": "r²SCAN+rVV10", "program": "dft", "energy_above_hull_meV_per_atom": 12, "band_gap_eV": 1.0, "magnetic_order": "none"}, "notes_on_the_results": {"notes": ["With 2% less and more volume (steps of 0.02 in ln V), and the shape and atoms relaxed, the pressure changes by +0.91 and −0.80 GPa, which is a bulk modulus of 42.8 GPa. Each 1% of volume changes a by 0.51%, b by 0.02% and c by 0.48%, and the angles too.", "The r²SCAN+rVV10 gap changes by −22 meV when squeezed and by +26 meV when stretched, so dE/d ln V is 1.21 eV and dE/dP is −28.2 meV per GPa.", "The least direct gap changes by −27 meV when squeezed and by +29 meV when stretched, so its dE/d ln V is 1.39 eV and its dE/dP is −32.4 meV per GPa."]}, "run_times": {"this_property": ["r²SCAN+rVV10 relaxation in a fixed cell, 9 runs (8 atoms, 192 k-points): from 15 s (3 steps) to 27 s (7 steps) on 16 vCPUs (AMD EPYC), summing to 2.9 min.", "r²SCAN+rVV10 single point with band energies (8 atoms, 5×5×5 k-mesh, bands at 68 k-points): 9 s on 16 vCPUs (AMD EPYC).", "r²SCAN+rVV10 single point with band energies, 2 runs (8 atoms, 60 k-points, bands at 59 k-points): 23 s each on 4 vCPUs (AMD EPYC).", "Together these used 52 vCPU-minutes."]}}